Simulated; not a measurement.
{"formula": "Ca3Mg4Si4", "space_group": "Immm", "property": "electric field gradients and quadrupole couplings", "method": {"name": "r²SCAN", "program": "dft", "known_error": "In our tests on 74 crystals, 83 quadrupole couplings of various elements lay typically 10% from the measured ones, and within 25% four times in five, though small ones can be far off."}, "notes": ["The gradients are for atoms at rest. Vzz is the tensor's principal value of largest size. A coupling is the size of eQVzz/h, for the isotope's tabulated quadrupole moment Q (Stone, IAEA, INDC(NDS)-0833, 2021). A site's number counts its element's sites in the structure's order."], "caution": "Some of these results are doubtful; see the notes after them.", "values": {"sites": {"Ca1": {"Vzz_1e21_V_per_m2": 1.76, "asymmetry": 0.25, "isotope": "43Ca", "quadrupole_coupling_size_MHz": 1.74, "highest_NQR_line_MHz": 0.371}, "Ca2": {"Vzz_1e21_V_per_m2": 1.5, "asymmetry": 0.97, "isotope": "43Ca", "quadrupole_coupling_size_MHz": 1.48, "highest_NQR_line_MHz": 0.286}, "Mg": {"Vzz_1e21_V_per_m2": -0.56, "asymmetry": 0.4, "Vzz_axis": "at 15° to its shortest bond (to Si)", "isotope": "25Mg", "quadrupole_coupling_size_MHz": 2.71, "highest_NQR_line_MHz": 0.79}, "Si1": {"Vzz_1e21_V_per_m2": 4.43, "asymmetry": 0.32}, "Si2": {"Vzz_1e21_V_per_m2": -0.98, "asymmetry": 0.41}}}, "structure": {"cell": {"a": 4.481, "b": 7.244, "c": 14.842}, "sites": [["Ca", "2a", 0, 0, 0], ["Ca", "4j", 0.5, 0, 0.3851], ["Mg", "8l", 0, 0.2976, 0.3285], ["Si", "4h", 0, 0.1711, 0.5], ["Si", "4i", 0, 0, 0.216]], "relaxed_in": "r²SCAN", "starting_structure": "a calculated one from the Alexandria database"}, "ground_state": {"method": "r²SCAN", "program": "dft", "energy_above_hull_meV_per_atom": 16, "magnetic_order": "none"}, "notes_on_the_results": {"notes": ["At Ca1, Ca2, Si1 and Si2, a coarser mesh of k-points may change the gradient by up to a quarter, or by 0.04 × 10²¹ V/m² where it is small.", "Where the asymmetry is near 1, Vzz's sign and axis say little."]}, "run_times": {"this_property": ["r²SCAN single point with electric field gradients, 2 runs (11 atoms): 6 s (432 k-points) and 11 s (960 k-points) on 16 vCPUs (AMD EPYC)."]}}